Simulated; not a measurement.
{"formula": "Cr2As3", "space_group": "C2/m", "property": "plasma frequency and Fermi velocity", "method": {"name": "r²SCAN", "program": "The DFT code and BoltzTraP2 26.3.1", "known_error": "In our tests on 28 metals, its plasma frequencies missed the measured ones by 13% in the median and were mostly too high, most of all in the magnets Fe and FeSn, at 1.7 and 2.6 times the measured."}, "notes": ["BoltzTraP2 interpolated the bands from 481 irreducible k-points. The sums over the Fermi surface are at 300 K, without spin–orbit coupling. The plasma frequency is Drude's, unscreened. All electrons are taken to have one mean free path λ, which isn't calculated. Correlations that make electrons heavier are left out.", "These are the figures of the magnetic order that is given, and can change much with that order.", "The remaining notes are on the crystal's structure and ground state.", "r²SCAN puts the magnetic metals Cr, Fe and Co too low in energy beside many of their compounds, so one that has been made can seem unstable, most of all where that element is among its competing phases.", "r²SCAN can give a metal moments that are too large, or that the real one lacks, and can choose the wrong order.", "r²SCAN's large moments on Cr made several metals' volumes over 5% too large in our tests."], "values": {"plasma_frequency_eV": 2.05, "rms_fermi_velocity_1e5_m_per_s": 3.52, "resistivity_times_mean_free_path_1e-16_ohm_m2": 43.9, "lowest_plasma_frequency_eV": 1.02, "highest_plasma_frequency_eV": 2.84, "resistivity_times_mean_free_path_along_best_axis_1e-16_ohm_m2": 24.4, "resistivity_times_mean_free_path_along_worst_axis_1e-16_ohm_m2": 145}, "structure": {"cell": {"a": 12.465, "b": 3.616, "c": 9.098, "beta": 122.69}, "sites": [["Cr", "4i", 0.1327, 0, 0.3523], ["Cr", "4i", 0.2466, 0, 0.1384], ["As", "4i", 0.1029, 0, 0.8218], ["As", "4i", 0.3741, 0, 0.4634], ["As", "4i", 0.3947, 0, 0.8641]], "relaxed_in": "r²SCAN", "starting_structure": "a guess, made by putting other elements into another crystal's structure, and relaxing or resizing it with learned potentials"}, "ground_state": {"method": "r²SCAN", "program": "dft", "energy_above_hull_meV_per_atom": 96, "magnetic_order": "antiferromagnetic"}, "notes_on_the_results": {"notes": ["The plasma frequency is 2.84 eV along b, 1.86 along c and 1.02 normal to the bc plane, with a root mean square of 2.05. On their own k-mesh, these sums have 0.22 states per eV and atom at the Fermi level.", "The resistivity times λ is 24.4 × 10⁻¹⁶ Ω m² along b, 49.0 along c and 145 normal to the bc plane, with a harmonic mean of 43.9."]}, "run_times": {"this_property": ["r²SCAN single point with band energies, 5 runs (20 atoms, 300 k-points, spin-polarised): from 68 s (bands at 64 k-points) to 3.3 min (bands at 481 k-points) on 16 vCPUs (AMD EPYC), summing to 12 min.", "BoltzTraP2, band interpolation and Boltzmann transport, 3 runs (20 atoms, 16 bands): from 4 s (64 irreducible k-points) to 4 s (481 irreducible k-points) on 4 vCPUs (AMD EPYC), summing to 12 s.", "Together these used 3.1 vCPU-hours."]}}